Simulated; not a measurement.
{"formula": "Zr3Zn2Ga4", "space_group": "C2/m", "property": "orbital make-up of the electronic states", "method": {"name": "r²SCAN, with Löwdin's projections of the states", "program": "our DFT code", "known_error": "In our tests on 61 crystals, our DFT code and VASP agreed within 0.05 eV on a centre and 1 point on a share nine times in ten, but another choice of orbitals often changes a share by 10 to 60% of itself, and typically moves a centre by 0.1 eV, or by 0.3 for an early metal's d and 0.7 for a metal's p."}, "notes": ["Our DFT code projects the states on free atoms' orbitals, made orthogonal by Löwdin's method, and our own script averages over energy, so counts and shares are approximate.", "A shell's centre is the mean energy of the middle 80% of its filled states, over all its element's atoms, and its marks are the means around their 10% and 90% points. Its count includes its share of the bonds, so a formally empty shell has one too.", "In our tests against measurement (in arXiv:1505.05245 and arXiv:2007.11150), r²SCAN put the d states of Zn and Cd 1.6 to 3.2 eV too high.", "Energies are from the Fermi level, and states are counted down to −17 eV. A shell may have gaps between its marks, so its centre is a mean and needn't be a level. Weight in a distant band can pull a mark far out, and the centre too.", "Densities of states are of both spins, and are converged to about 5%, except beside narrow peaks and in dips. Those at the Fermi level are averaged over about 0.1 eV, so beside a steep edge they take in its tail.", "The rest of the states lies in shells that aren't named, such as most elements' outer s, or in no orbital, as between the atoms. Most metals' empty p shells aren't projected on, so their neighbours' counts and shares take in part of that weight."], "structure": {"cell": {"a": 9.889, "b": 4.244, "c": 8.051, "beta": 113.88}, "sites": [["Zr", "2a", 0, 0, 0], ["Zr", "4i", 0.3384, 0, 0.3294], ["Zn", "4i", 0.3803, 0, 0.7136], ["Ga", "4i", 0.0655, 0, 0.3956], ["Ga", "4i", 0.2851, 0, 0.9482]], "relaxed_in": "r²SCAN", "starting_structure": "a calculated one from the Alexandria database"}, "values": {"filled_shells": {"Zr 4d": {"electrons_per_atom": 3.3, "centre_eV": -2.28, "lower_mark_eV": -6.5, "upper_mark_eV": -0.5}, "Zn 3d": {"electrons_per_atom": 9.9, "centre_eV": -7.94, "lower_mark_eV": -8.3, "upper_mark_eV": -7.5}, "Ga 4s": {"electrons_per_atom": 1.1, "centre_eV": -7.57, "lower_mark_eV": -9.8, "upper_mark_eV": -3.8}, "Ga 4p": {"electrons_per_atom": 2.6, "centre_eV": -3.45, "lower_mark_eV": -7.6, "upper_mark_eV": -1.2}}, "states_at_the_fermi_level_per_eV_per_atom": 0.26, "mean_states_per_eV_per_atom_in_ranges_from_the_fermi_level": {"−1.5 to 0 eV": 0.44, "−0.3 to 0 eV": 0.26, "0 to 0.3 eV": 0.27, "0 to 1.5 eV": 0.48}, "shares_at_the_fermi_level_percent": {"Zr 4d": 74, "Ga 4p": 15, "Ga 4s": 2, "Zn 3d": 1, "the rest": 8}, "states_at_the_fermi_level_per_eV_per_atom_of_its_element": {"Zr 4d": 0.58, "Zn 3d": 0.011, "Ga 4s": 0.009, "Ga 4p": 0.089}}, "ground_state": {"method": "r²SCAN", "program": "our DFT code", "energy_above_hull_meV_per_atom": 23, "magnetic_order": "none"}, "notes_on_the_results": {"notes": ["Within 1.5 eV of the Fermi level the density of states, per eV and atom and averaged over about 0.1 eV, is highest (0.90) at +1.45 eV. Within 1.5 eV of the Fermi level it is lowest (0.25) at −0.05 eV."]}, "run_times": {"this_property": ["Our DFT code, r²SCAN single point with density of states (9 atoms, 10×10×10 k-mesh, 18×18×18 k-mesh for the density of states): 1.7 min on 16 vCPUs (AMD EPYC)."]}}